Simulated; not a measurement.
{"formula": "Ba3SnO", "space_group": "Pm-3m", "property": "Seebeck coefficient against doping and temperature", "of": {"carriers": "holes"}, "method": {"name": "Boltzmann equation at a constant relaxation time, on r²SCAN's bands with spin–orbit coupling and without rVV10", "program": "The DFT code and BoltzTraP2 26.3.1", "known_error": "In our tests on six undoped semimetals at 300 K, it had the wrong sign in four, and missed the measured coefficients by 9 to 177 μV/K. In our tests on 18 doped crystals with gaps under 1 eV in r²SCAN, it missed 76 measured coefficients by 24 μV/K in the median, and nine in ten by under 100."}, "notes": ["BoltzTraP2 interpolated the bands from 104 k-points that symmetry leaves distinct, and misses further points near the edges by about 1 meV.", "Each mass is that of one parabolic band with as many holes and the same conductivity or Seebeck coefficient. Those are of the holes alone, and count the undoped crystal's own among them.", "While one sign of carrier conducts, the coefficient depends on how the relaxation time changes with energy, and not on its length. The second set of values has scattering in proportion to the density of states, which in doped crystals missed measurements by more, nearly always falling short, and sometimes had the wrong sign. Among undoped semimetals it had the measured sign in CoSi, NbP, NbAs and TaAs, but on r²SCAN's bands not in Fe₂VAl.", "Doping only moves the Fermi level in the static crystal's bands, which is crude at 10²¹ per cm³. Phonon drag and polarons are left out, and whether the crystal can be so doped or so heated isn't calculated."], "caution": "Some of these results are doubtful; see the notes after them.", "values": {"net_doping_per_cm3": [1e+18, 1e+19, 1e+20, 1e+21], "seebeck_coefficient_microvolt_per_K": {"300 K": [6, 72, 58, 39], "600 K": [35, 54, 104, 76], "900 K": [39, 49, 111, 109]}, "seebeck_coefficient_with_scattering_by_density_of_states_microvolt_per_K": {"300 K": [48, 65, 16, -15], "600 K": [61, 63, 37, -32], "900 K": [53, 53, 43, -29]}, "conductivity_over_relaxation_time_1e18_per_ohm_m_s": {"300 K": [2.0, 2.3, 11, 49], "600 K": [4.9, 5.0, 10, 47], "900 K": [8.3, 8.4, 11, 44]}, "undoped_seebeck_coefficient_microvolt_per_K": {"300 K": -3, "600 K": 32, "900 K": 38}, "undoped_seebeck_coefficient_with_scattering_by_density_of_states_microvolt_per_K": {"300 K": 45, "600 K": 61, "900 K": 53}, "undoped_conductivity_over_relaxation_time_1e18_per_ohm_m_s": {"300 K": 2.0, "600 K": 4.8, "900 K": 8.3}, "undoped_carriers_of_each_sign_per_cm3": {"300 K": 8e+18, "600 K": 2.7e+19, "900 K": 6.1e+19}, "fermi_level_below_the_valence_band_top_eV": {"300 K": [0.01, 0.03, 0.16, 0.44], "600 K": [0.03, 0.04, 0.14, 0.41], "900 K": [0.04, 0.04, 0.11, 0.38]}, "conductivity_mass_in_electron_masses": {"300 K": [0.22, 0.22, 0.26, 0.57], "600 K": [0.25, 0.26, 0.29, 0.6], "900 K": [0.33, 0.33, 0.36, 0.64]}, "seebeck_mass_in_electron_masses": {"300 K": [0.44, 0.43, 0.43, 1.3], "600 K": [0.45, 0.45, 0.48, 1.3], "900 K": [0.57, 0.57, 0.62, 1.3]}, "highest_power_factor_over_relaxation_time_1e10_W_per_m_K2_s": {"300 K": 7.5, "600 K": 27, "900 K": 53}, "doping_at_that_power_factor_per_cm3": {"300 K": 1e+21, "600 K": 1e+21, "900 K": 1e+21}, "seebeck_coefficient_at_that_power_factor_microvolt_per_K": {"300 K": 39, "600 K": 76, "900 K": 109}, "with_a_coefficient_of_at_least_100_microvolt_per_K": {"highest_power_factor_over_relaxation_time_1e10_W_per_m_K2_s": {"300 K": 4.0, "600 K": 12}, "doping_at_that_power_factor_per_cm3": {"300 K": 3e+19, "600 K": 1e+20}, "seebeck_coefficient_at_that_power_factor_microvolt_per_K": {"300 K": 100, "600 K": 101}}, "overlap_of_these_bands_eV": 0.01}, "structure": {"cell": {"a": 5.436}, "sites": [["Ba", "3c", 0, 0.5, 0.5], ["Sn", "1a", 0, 0, 0], ["O", "1b", 0.5, 0.5, 0.5]], "relaxed_in": "r²SCAN+rVV10", "starting_structure": "a measured one from the Crystallography Open Database"}, "ground_state": {"method": "r²SCAN+rVV10", "program": "dft", "energy_above_hull_meV_per_atom": 0, "magnetic_order": "none"}, "notes_on_the_results": {"notes": ["The undoped crystal's own electrons and holes change the coefficient by 10 μV/K or more up to 10¹⁹ per cm³ at 300 K, up to 10²⁰ at 600 K and up to 10²⁰ at 900 K, and the second set's often at heavier doping and lower temperature too. Those values hang on the overlap, and on giving electrons and holes the same relaxation time. r²SCAN can close a real gap. HSE06 gives these bands a gap of 0.04 eV.", "The bands have an overlap of 0.01 eV, against an overlap of 0.23 eV without spin–orbit coupling. A narrow gap or an overlap can change much with the method, and these results with it.", "Within 0.3 eV of their top, the valence bands have maxima at Γ (one valley) and at a point near k = (0.1, 0, 0) (6 valleys, 0.03 eV lower). Here k is in the reciprocal axes of the conventional cell. Valleys with a barrier of under 15 meV between them count as one.", "If the real crystal has a gap, even HSE06 may leave it too narrow or closed, since the structure was relaxed without one, which can move the bonds that set it.", "The undoped values hang on the overlap, and the coefficient above all on the assumption that electrons and holes have the same relaxation time. At 300 K the two sets disagree even in its sign, so the bands alone don't settle it.", "The highest power factor is sought among the dopings of 10¹⁷ to 10²¹ per cm³ that give the coefficient the carriers' own sign, and leave the Fermi level within 0.5 eV of the overlap. At 300, 600 and 900 K it is still rising at one of those limits. At 300 and 600 K its coefficient is under 100 μV/K in size, so the carriers' own conduction of heat would leave a poor thermoelectric.", "The remaining notes are on the crystal's structure and ground state.", "The ground state's bands, in r²SCAN+rVV10, touch or overlap only slightly, and that functional can close a real gap."]}, "run_times": {"this_property": ["r²SCAN single point, 2 runs (5 atoms): 3 s (54 k-points) and 3 s (9×9×9 k-mesh) on 4 vCPUs.", "r²SCAN single point with band energies, 4 runs (5 atoms, 7×7×7 k-mesh): from 4 s (bands at 9 k-points) to 14 s (bands at 191 k-points) on 4 vCPUs (AMD EPYC), summing to 28 s.", "r²SCAN+SOC single point with band energies, 4 runs (5 atoms, 500 k-points): from 12 s (bands at 31 k-points) to 19 s (bands at 63 k-points) on 16 vCPUs, summing to 67 s.", "BoltzTraP2, band interpolation and Boltzmann transport (5 atoms, 8 bands, 104 irreducible k-points): 7 s on 4 vCPUs (Intel Xeon).", "BoltzTraP2, band interpolation and search for valleys (5 atoms, 8 bands, 104 irreducible k-points): 7 s on 4 vCPUs (Intel Xeon).", "Together these used 21 vCPU-minutes."]}}